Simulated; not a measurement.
{"formula": "NaSnBrF2", "space_group": "P2_1/m", "property": "Bader charges", "method": {"name": "r²SCAN, with Bader's analysis of the density", "program": "our DFT code", "known_error": "In our tests on over 100 crystals, our DFT code's and VASP's mean charges of an element differed by 0.01 e in the median, and by about 0.3 e at most, in perchlorates, where our DFT code's match a calculation with all the electrons."}, "notes": ["A Bader charge is not an oxidation state: in a salt it's usually smaller, and in an alloy it also counts how the atoms share the space.", "Our own script averages the atoms' charges, and gives any maximum of the density on a bond between two like atoms of a non-metal or metalloid to those atoms.", "The values leave out spin–orbit coupling.", "The remaining notes are on the crystal's structure and ground state.", "The gap of a halide in r²SCAN is typically 25 to 35% too narrow, by our tests."], "structure": {"cell": {"a": 6.611, "b": 4.003, "c": 7.992, "beta": 101.88}, "sites": [["Na", "2e", 0.171, 0.25, 0.4152], ["Sn", "2e", 0.2061, 0.25, 0.8886], ["Br", "2e", 0.5822, 0.25, 0.3166], ["F", "2e", 0.9767, 0.25, 0.1105], ["F", "2e", 0.9994, 0.25, 0.6531]], "relaxed_in": "r²SCAN", "starting_structure": "a calculated one from the Alexandria database"}, "values": {"mean_charges_e": {"Na": 0.9, "Sn": 1.49, "Br": -0.75, "F": -0.82}, "mean_basin_volumes_Å3": {"Na": 9.0, "Sn": 23.7, "Br": 38.9, "F": 15.3}}, "ground_state": {"method": "r²SCAN", "program": "our DFT code", "energy_above_hull_meV_per_atom": 11, "magnetic_order": "none"}, "run_times": {"this_property": ["Our DFT code, r²SCAN single point with Bader charges (10 atoms, 180 k-points): 22 s on 4 vCPUs (Intel Xeon)."]}}